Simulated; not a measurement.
{"subject": "A step of wet etching: the Si–O bond of SiF₃–OPO(OH)₂, attacked in water by HF₂⁻, with 3 further water molecules", "context": "The cluster is a free molecule that stands for one site of phosphosilicate glass, with no lattice to hold it. The etchant is met in buffered and dilute HF. Clusters and etchants are crossed systematically, so this needn't be a workable etch, and one step's rate isn't a film's etch rate.", "cluster_smiles": "O=P(O)(O)[O:2][Si:1](F)(F)F", "etchant_smiles": "[F-:3].F", "numbered_atoms": "1 is the centre, 2 leaves it, and 3 or an atom like it attacks. Protons on N, O, S and halogens are free to move, so the names are of the starting forms.", "total_charge": -1, "method": {"search": "A learned potential (OrbMol-v2), with a correction for the solvent that we fitted to DFT, searched at random for the complexes, intermediates and saddles, with protons passing directly or by way of the other molecules. It kept only paths on which the named etchant breaks the named bond, though a water may bind the centre too, and which leave the cluster's other bonds whole. So an attack by another of the molecules, on another bond or on a capping group may be faster. Most of that search ran on a quicker network that we taught to copy the potential, which then refined the lowest. All structures are closed shells, so no path by way of radicals, or of the solid's own electrons and holes, was searched.", "structures_and_vibrations": "B3LYP-D4 in PySCF, in a C-PCM continuum of water with SMD's radii (but at least 2 Å for metals), then converged the lowest candidates, followed each saddle downhill to both its ends by relaxations in short steps, and gave the vibrations, by differences of its forces. Its basis is def2-SVP on H to F, and def2-TZVP on heavier atoms without the main groups' f functions, with diffuse functions on N, chalcogens and halogens. Every structure, vibration and energy here is from DFT or beyond. ", "energies": "Final energies are single points by PySCF, in the def2-TZVPD basis with density fitting, in SMD's continuum of water at 25 °C, with SMD18's radii for Br and I and at least 2 Å for each metal. Elements past Kr have def2's scalar-relativistic core potentials, and there is no other relativity, no spin–orbit coupling and no counterpoise correction. The second continuum is C-PCM, with 1.2 times the van der Waals radii (1.32 Å for H, and at least 2.4 Å for metals) and no surface tensions. The values in a vacuum are on the same structures. There most ions with two or more negative charges don't bind their last electrons, which only the basis holds in. CCSD(T) is a composite estimate of its basis limit in a vacuum, with ωB97M-V's solvation energy added: Hartree–Fock in quadruple zeta, MP2's correlation extrapolated from triple and quadruple zeta (both by PySCF), and Psi4's DLPNO-CCSD(T) less its local MP2 in triple zeta, with its normal cut-offs, but for a tight one on pairs and looser ones on triples. The bases are jun-cc-pV(n+d)Z for H, B to F and Al to Cl, cc-pwCVnZ for the d block, and aug-cc-pwCVnZ less its highest diffuse shell for the heavier p block, with core potentials from Cu on. The d block's outer cores and the heavier p block's d shells are correlated, and other cores are frozen. On 14 small reactions of ours, the local approximation was 0.014 eV (0.6% of their mean size) from canonical CCSD(T) on average, and at most 0.04 eV (3%), and bound every complex a little too weakly.", "charges_and_bond_orders": "Charges, Wiberg's bond orders (both in intrinsic atomic orbitals) and frontier levels are ωB97M-V's in SMD. Atoms are numbered by their lines in that point's own structure, and angles are in degrees.", "free_energies": "A free energy adds to each method's energy the zero-point and thermal terms of a rigid rotor and harmonic oscillator, with Grimme's free-rotor entropy for soft modes, at 1 mol/L. Each state is the lowest arrangement that was found for it, with no symmetry number or entropy of conformers, so values are for one bond. Changes of conformer and of hydrogen bonds, the moves of protons away from an intermediate's centre or within the reactants' and products' complexes, and a metal's uptake of water are all taken to be fast.", "barriers_and_rates": "The barrier is the largest rise in free energy along the path, from the separate reactants, their complex, or any intermediate that is reached before that rise's top. B3LYP-D4, with estimated thermal terms, judges which minima off the path are so reached. But where such a minimum seemed deep enough to raise the barrier, and its way in lay within about 30 kJ/mol of that top, ωB97M-V at 25 °C settles it for all methods. Every method's barrier is along the path that is lowest by ωB97M-V, which needn't be its own lowest. Rates are Eyring's, with no tunnelling or recrossing. The continuum is that of pure water at 25 °C at every temperature, which is a rough stand-in for a hot or concentrated bath, and its own entropy is counted in the energy. Bringing molecules together costs a gas's entropy here, so a barrier from the separate reactants probably grows too fast with temperature, by roughly 15 kJ/mol in 100 K, and these rates give no reliable activation energy."}, "known_errors": "These calculations missed their check against measurements, in every method. On 31 measured rates of molecules in water, ωB97M-V's barriers are 13 kJ/mol (17%) off on average, which is over a hundredfold in rate. It orders 49 of 53 clearly different pairs of molecules' rates rightly, but its differences are about as far off as the measured ones are large. Against 19 etch rates of Si, Ge and their compounds, each taken as one site's barrier, it's 27 kJ/mol (30%) off, and orders only 16 of 21 clear pairs rightly, so it doesn't predict selectivities. Its 22 activation energies are 30 kJ/mol (51%) too low on average. No molecule tested an oxidation, fluoride's attack on Si, or any bond of Si or Ge but Si–O, and nothing tested HfO₂, ZrO₂, a low-k film or any III–V compound but AlN. For Si–O bonds, ωB97M-V's barriers are 13 kJ/mol (19%) too high on average for four methylsiloxanes with H₃O⁺ and OH⁻, but 30 (30%) too low against six etch rates of silica. In our own tests, three new searches in place of the one, with an earlier and less thorough way of following them up, moved 102 barriers by 4 kJ/mol (6%) on average, 13 of them by over 10, and by at most 26. Converging and vibrating the structures again in a triple-zeta basis on every atom moved 21 smaller cases' barriers by 1.2 kJ/mol (1.4%) on average, and by at most 4. The forces leave out the grid's response. Adding it, on a finer grid, moved 34 structures' free energies by 0.3 kJ/mol on average (0.4% of a typical barrier), and by at most 3.", "separate_reactants": {"about": "The zero of every level is the cluster alone at 1 mol/L, and the etchant together with its waters at 1 mol/L, each in the continuum. The etchant's waters are arranged as in a further search, for forms with fewer hydrogen bonds, whose softer vibrations lower the free energy. ", "cluster": {"centre": "Si6", "centre's_charge": 2.18, "centre's_neighbours": [{"atoms": "Si6–O5", "group": "O(P), which leaves", "length_ang": 1.604, "bond_order": 0.73, "charge": -0.98, "hydrogen_bonds_accepted": 0}, {"atoms": "Si6–F7", "group": "F", "length_ang": 1.577, "bond_order": 0.68, "charge": -0.56, "hydrogen_bonds_accepted": 0, "angle_from_the_leaving_atom": 111}, {"atoms": "Si6–F8", "group": "F", "length_ang": 1.576, "bond_order": 0.68, "charge": -0.56, "hydrogen_bonds_accepted": 0, "angle_from_the_leaving_atom": 109}, {"atoms": "Si6–F9", "group": "F", "length_ang": 1.578, "bond_order": 0.68, "charge": -0.56, "hydrogen_bonds_accepted": 0, "angle_from_the_leaving_atom": 112}], "highest_filled_eV": -11.696, "lowest_empty_eV": 0.515, "imaginary_modes_counted_as_real_per_cm": ["30i"]}, "etchant_with_its_waters": {"molecules": "HF₂⁻ + 3 H₂O", "highest_filled_eV": -11.33, "imaginary_modes_counted_as_real_per_cm": ["52i"]}}, "mechanism": "associative: the centre takes a new group, and the bond breaks afterwards", "lowest_path_found": [{"point": "the reactants' complex", "molecules": "SiHPO₄F₃⁻ + 2 HF + 3 H₂O", "free_energy_at_25_C_kJ_per_mol": {"ωB97M-V": -12.4, "PBE0-D3(BJ)": -19.9, "r²SCAN-D4": -29.5, "LC-ωPBE-D3(BJ)": -8.2, "ωB97M-V in C-PCM": -11.5}, "energy_without_thermal_terms_by_ωB97M-V_kJ_per_mol": -90.6, "centre": "Si6", "centre's_charge": 2.14, "centre's_neighbours": [{"atoms": "Si6–O5", "group": "O(P), which leaves", "length_ang": 1.587, "bond_order": 0.77, "charge": -0.99, "hydrogen_bonds_accepted": 0}, {"atoms": "Si6–F7", "group": "F", "length_ang": 1.58, "bond_order": 0.67, "charge": -0.56, "hydrogen_bonds_accepted": 0, "angle_from_the_leaving_atom": 111}, {"atoms": "Si6–F8", "group": "F", "length_ang": 1.581, "bond_order": 0.67, "charge": -0.56, "hydrogen_bonds_accepted": 0, "angle_from_the_leaving_atom": 114}, {"atoms": "Si6–F9", "group": "F", "length_ang": 1.588, "bond_order": 0.66, "charge": -0.57, "hydrogen_bonds_accepted": 0, "angle_from_the_leaving_atom": 111}]}, {"point": "saddle 1", "what": "Between the two ends of its descents, Si6–O12 forms and H15 moves from F11 to O3.", "unstable_mode_per_cm": "142i", "that_mode_mostly_changes": ["Si6–O12"], "free_energy_at_25_C_kJ_per_mol": {"ωB97M-V": -4.0, "PBE0-D3(BJ)": -8.4, "r²SCAN-D4": -15.4, "LC-ωPBE-D3(BJ)": 0.9, "ωB97M-V in C-PCM": -11.1}, "energy_without_thermal_terms_by_ωB97M-V_kJ_per_mol": -83.9, "centre": "Si6", "centre's_charge": 2.09, "centre's_neighbours": [{"atoms": "Si6–O5", "group": "O(P), which leaves", "length_ang": 1.607, "bond_order": 0.73, "charge": -0.99, "hydrogen_bonds_accepted": 0}, {"atoms": "Si6–F7", "group": "F", "length_ang": 1.592, "bond_order": 0.65, "charge": -0.57, "hydrogen_bonds_accepted": 0, "angle_from_the_leaving_atom": 119}, {"atoms": "Si6–F8", "group": "F", "length_ang": 1.592, "bond_order": 0.65, "charge": -0.57, "hydrogen_bonds_accepted": 0, "angle_from_the_leaving_atom": 115}, {"atoms": "Si6–F9", "group": "F", "length_ang": 1.616, "bond_order": 0.61, "charge": -0.59, "hydrogen_bonds_accepted": 0, "angle_from_the_leaving_atom": 102}, {"atoms": "Si6–O12", "group": "OH₂", "length_ang": 2.348, "bond_order": 0.2, "charge": -0.72, "hydrogen_bonds_accepted": 1, "angle_from_the_leaving_atom": 83}], "other_changing_bonds": [{"atoms": "O3–H15", "length_ang": 1.327, "bond_order": 0.32}, {"atoms": "F11–H15", "length_ang": 1.051, "bond_order": 0.5}]}, {"point": "intermediate 1", "what": "an adduct", "molecules": "SiH₃PO₅F₃⁻ + 2 HF + 2 H₂O", "free_energy_at_25_C_kJ_per_mol": {"ωB97M-V": -30.0, "PBE0-D3(BJ)": -39.1, "r²SCAN-D4": -45.9, "LC-ωPBE-D3(BJ)": -32.1, "ωB97M-V in C-PCM": -37.0}, "energy_without_thermal_terms_by_ωB97M-V_kJ_per_mol": -107.9, "centre": "Si6", "centre's_charge": 2.05, "centre's_neighbours": [{"atoms": "Si6–O5", "group": "O(P), which leaves", "length_ang": 1.644, "bond_order": 0.66, "charge": -0.99, "hydrogen_bonds_accepted": 0}, {"atoms": "Si6–F7", "group": "F", "length_ang": 1.619, "bond_order": 0.62, "charge": -0.59, "hydrogen_bonds_accepted": 0, "angle_from_the_leaving_atom": 120}, {"atoms": "Si6–F8", "group": "F", "length_ang": 1.676, "bond_order": 0.54, "charge": -0.6, "hydrogen_bonds_accepted": 1, "angle_from_the_leaving_atom": 94}, {"atoms": "Si6–F9", "group": "F", "length_ang": 1.617, "bond_order": 0.62, "charge": -0.59, "hydrogen_bonds_accepted": 0, "angle_from_the_leaving_atom": 116}, {"atoms": "Si6–O13", "group": "OH₂", "length_ang": 1.845, "bond_order": 0.45, "charge": -0.72, "hydrogen_bonds_accepted": 0, "angle_from_the_leaving_atom": 92}]}, {"point": "saddle 2", "what": "Between the two ends of its descents, H20 moves from F10 to F11 and H22 moves from O12 to O14.", "unstable_mode_per_cm": "399i", "that_mode_mostly_changes": ["O14–H22", "O12–H22"], "free_energy_at_25_C_kJ_per_mol": {"ωB97M-V": -22.1, "PBE0-D3(BJ)": -32.4, "r²SCAN-D4": -41.1, "LC-ωPBE-D3(BJ)": -26.2, "ωB97M-V in C-PCM": -27.2}, "energy_without_thermal_terms_by_ωB97M-V_kJ_per_mol": -99.4, "centre": "Si6", "centre's_charge": 2.04, "centre's_neighbours": [{"atoms": "Si6–O5", "group": "O(P), which leaves", "length_ang": 1.659, "bond_order": 0.64, "charge": -0.99, "hydrogen_bonds_accepted": 0}, {"atoms": "Si6–F7", "group": "F", "length_ang": 1.689, "bond_order": 0.53, "charge": -0.6, "hydrogen_bonds_accepted": 1, "angle_from_the_leaving_atom": 92}, {"atoms": "Si6–F8", "group": "F", "length_ang": 1.622, "bond_order": 0.61, "charge": -0.59, "hydrogen_bonds_accepted": 0, "angle_from_the_leaving_atom": 121}, {"atoms": "Si6–F9", "group": "F", "length_ang": 1.621, "bond_order": 0.62, "charge": -0.59, "hydrogen_bonds_accepted": 0, "angle_from_the_leaving_atom": 121}, {"atoms": "Si6–O12", "group": "OH₂", "length_ang": 1.8, "bond_order": 0.49, "charge": -0.76, "hydrogen_bonds_accepted": 0, "angle_from_the_leaving_atom": 87}], "other_changing_bonds": [{"atoms": "F10–H20", "length_ang": 1.083, "bond_order": 0.47}, {"atoms": "F11–H20", "length_ang": 1.211, "bond_order": 0.35}, {"atoms": "O12–H22", "length_ang": 1.162, "bond_order": 0.46}, {"atoms": "O14–H22", "length_ang": 1.262, "bond_order": 0.37}]}, {"point": "intermediate 2", "what": "an adduct", "molecules": "SiH₃PO₅F₃⁻ + HF + F⁻ + H₃O⁺ + H₂O", "free_energy_at_25_C_kJ_per_mol": {"ωB97M-V": -31.9, "PBE0-D3(BJ)": -41.3, "r²SCAN-D4": -52.1, "LC-ωPBE-D3(BJ)": -35.5, "ωB97M-V in C-PCM": -26.1}, "energy_without_thermal_terms_by_ωB97M-V_kJ_per_mol": -119.1, "centre": "Si6", "centre's_charge": 2.02, "centre's_neighbours": [{"atoms": "Si6–O5", "group": "O(P), which leaves", "length_ang": 1.678, "bond_order": 0.62, "charge": -0.98, "hydrogen_bonds_accepted": 0}, {"atoms": "Si6–F7", "group": "F", "length_ang": 1.685, "bond_order": 0.53, "charge": -0.64, "hydrogen_bonds_accepted": 0, "angle_from_the_leaving_atom": 93}, {"atoms": "Si6–F8", "group": "F", "length_ang": 1.63, "bond_order": 0.61, "charge": -0.59, "hydrogen_bonds_accepted": 0, "angle_from_the_leaving_atom": 116}, {"atoms": "Si6–F9", "group": "F", "length_ang": 1.708, "bond_order": 0.48, "charge": -0.61, "hydrogen_bonds_accepted": 1, "angle_from_the_leaving_atom": 89}, {"atoms": "Si6–O12", "group": "OH", "length_ang": 1.679, "bond_order": 0.67, "charge": -0.85, "hydrogen_bonds_accepted": 1, "angle_from_the_leaving_atom": 121}]}, {"point": "saddle 3", "what": "Between the two ends of its descents, Si6–F11 forms, H16 moves from F11 to O4, H18 moves from O1 to F10 and H20 moves from O14 to O13.", "unstable_mode_per_cm": "111i", "that_mode_mostly_changes": ["Si6–F11", "F11–H16", "O4–H16"], "free_energy_at_25_C_kJ_per_mol": {"ωB97M-V": -20.8, "PBE0-D3(BJ)": -25.3, "r²SCAN-D4": -40.9, "LC-ωPBE-D3(BJ)": -21.0, "ωB97M-V in C-PCM": -24.1}, "energy_without_thermal_terms_by_ωB97M-V_kJ_per_mol": -103.7, "centre": "Si6", "centre's_charge": 2.0, "centre's_neighbours": [{"atoms": "Si6–O5", "group": "O(P), which leaves", "length_ang": 1.747, "bond_order": 0.54, "charge": -0.98, "hydrogen_bonds_accepted": 0}, {"atoms": "Si6–F7", "group": "F", "length_ang": 1.632, "bond_order": 0.58, "charge": -0.61, "hydrogen_bonds_accepted": 0, "angle_from_the_leaving_atom": 98}, {"atoms": "Si6–F8", "group": "F", "length_ang": 1.666, "bond_order": 0.56, "charge": -0.61, "hydrogen_bonds_accepted": 0, "angle_from_the_leaving_atom": 89}, {"atoms": "Si6–F9", "group": "F", "length_ang": 1.669, "bond_order": 0.56, "charge": -0.62, "hydrogen_bonds_accepted": 0, "angle_from_the_leaving_atom": 164}, {"atoms": "Si6–F11", "group": "F", "length_ang": 2.658, "bond_order": 0.09, "charge": -0.62, "hydrogen_bonds_accepted": 2, "angle_from_the_leaving_atom": 81}, {"atoms": "Si6–O13", "group": "OH", "length_ang": 1.706, "bond_order": 0.62, "charge": -0.85, "hydrogen_bonds_accepted": 1, "angle_from_the_leaving_atom": 86}], "other_changing_bonds": [{"atoms": "O1–H18", "length_ang": 1.324, "bond_order": 0.32}, {"atoms": "O4–H16", "length_ang": 1.132, "bond_order": 0.5}, {"atoms": "F10–H18", "length_ang": 1.053, "bond_order": 0.49}, {"atoms": "F11–H16", "length_ang": 1.223, "bond_order": 0.33}, {"atoms": "O13–H20", "length_ang": 1.493, "bond_order": 0.2}, {"atoms": "O14–H20", "length_ang": 1.038, "bond_order": 0.63}]}, {"point": "intermediate 3", "what": "an adduct", "molecules": "SiH₄PO₅F₄⁻ + HF + 2 H₂O", "free_energy_at_25_C_kJ_per_mol": {"ωB97M-V": -75.1, "PBE0-D3(BJ)": -71.7, "r²SCAN-D4": -85.5, "LC-ωPBE-D3(BJ)": -72.0, "ωB97M-V in C-PCM": -77.0}, "energy_without_thermal_terms_by_ωB97M-V_kJ_per_mol": -165.7, "centre": "Si6", "centre's_charge": 1.98, "centre's_neighbours": [{"atoms": "Si6–O5", "group": "O(P), which leaves", "length_ang": 1.776, "bond_order": 0.51, "charge": -0.98, "hydrogen_bonds_accepted": 0}, {"atoms": "Si6–F7", "group": "F", "length_ang": 1.672, "bond_order": 0.53, "charge": -0.64, "hydrogen_bonds_accepted": 0, "angle_from_the_leaving_atom": 89}, {"atoms": "Si6–F8", "group": "F", "length_ang": 1.689, "bond_order": 0.52, "charge": -0.6, "hydrogen_bonds_accepted": 1, "angle_from_the_leaving_atom": 93}, {"atoms": "Si6–F9", "group": "F", "length_ang": 1.679, "bond_order": 0.53, "charge": -0.64, "hydrogen_bonds_accepted": 0, "angle_from_the_leaving_atom": 174}, {"atoms": "Si6–F11", "group": "F", "length_ang": 1.708, "bond_order": 0.49, "charge": -0.62, "hydrogen_bonds_accepted": 1, "angle_from_the_leaving_atom": 90}, {"atoms": "Si6–O13", "group": "OH₂", "length_ang": 1.897, "bond_order": 0.39, "charge": -0.69, "hydrogen_bonds_accepted": 0, "angle_from_the_leaving_atom": 86}]}, {"point": "saddle 4", "what": "Between the two ends of its descents, Si6–O13 breaks and H23 moves from F11 to O14.", "unstable_mode_per_cm": "91i", "that_mode_mostly_changes": ["Si6–O13"], "free_energy_at_25_C_kJ_per_mol": {"ωB97M-V": -45.8, "PBE0-D3(BJ)": -41.5, "r²SCAN-D4": -53.6, "LC-ωPBE-D3(BJ)": -39.7, "ωB97M-V in C-PCM": -47.4}, "energy_without_thermal_terms_by_ωB97M-V_kJ_per_mol": -126.3, "centre": "Si6", "centre's_charge": 2.04, "centre's_neighbours": [{"atoms": "Si6–O5", "group": "O(P), which leaves", "length_ang": 1.711, "bond_order": 0.58, "charge": -0.98, "hydrogen_bonds_accepted": 0}, {"atoms": "Si6–F7", "group": "F", "length_ang": 1.668, "bond_order": 0.55, "charge": -0.63, "hydrogen_bonds_accepted": 0, "angle_from_the_leaving_atom": 90}, {"atoms": "Si6–F8", "group": "F", "length_ang": 1.648, "bond_order": 0.59, "charge": -0.61, "hydrogen_bonds_accepted": 0, "angle_from_the_leaving_atom": 149}, {"atoms": "Si6–F9", "group": "F", "length_ang": 1.682, "bond_order": 0.53, "charge": -0.61, "hydrogen_bonds_accepted": 1, "angle_from_the_leaving_atom": 87}, {"atoms": "Si6–F10", "group": "F", "length_ang": 1.625, "bond_order": 0.59, "charge": -0.6, "hydrogen_bonds_accepted": 0, "angle_from_the_leaving_atom": 106}, {"atoms": "Si6–O13", "group": "OH₂", "length_ang": 2.879, "bond_order": 0.07, "charge": -0.74, "hydrogen_bonds_accepted": 1, "angle_from_the_leaving_atom": 73}], "other_changing_bonds": [{"atoms": "F11–H23", "length_ang": 1.074, "bond_order": 0.48}, {"atoms": "O14–H23", "length_ang": 1.297, "bond_order": 0.34}]}, {"point": "intermediate 4", "what": "an adduct", "molecules": "SiH₂PO₄F₄⁻ + HF + 3 H₂O", "free_energy_at_25_C_kJ_per_mol": {"ωB97M-V": -66.3, "PBE0-D3(BJ)": -69.7, "r²SCAN-D4": -77.4, "LC-ωPBE-D3(BJ)": -63.2, "ωB97M-V in C-PCM": -71.5}, "energy_without_thermal_terms_by_ωB97M-V_kJ_per_mol": -149.9, "centre": "Si6", "centre's_charge": 2.06, "centre's_neighbours": [{"atoms": "Si6–O5", "group": "O(P), which leaves", "length_ang": 1.674, "bond_order": 0.63, "charge": -0.98, "hydrogen_bonds_accepted": 0}, {"atoms": "Si6–F7", "group": "F", "length_ang": 1.625, "bond_order": 0.61, "charge": -0.59, "hydrogen_bonds_accepted": 0, "angle_from_the_leaving_atom": 118}, {"atoms": "Si6–F8", "group": "F", "length_ang": 1.69, "bond_order": 0.52, "charge": -0.62, "hydrogen_bonds_accepted": 1, "angle_from_the_leaving_atom": 90}, {"atoms": "Si6–F9", "group": "F", "length_ang": 1.628, "bond_order": 0.61, "charge": -0.59, "hydrogen_bonds_accepted": 0, "angle_from_the_leaving_atom": 121}, {"atoms": "Si6–F11", "group": "F", "length_ang": 1.694, "bond_order": 0.52, "charge": -0.61, "hydrogen_bonds_accepted": 1, "angle_from_the_leaving_atom": 93}], "imaginary_modes_counted_as_real_per_cm": ["24i"]}, {"point": "saddle 5", "what": "Between the two ends of its descents, Si6–F10 forms and H19 moves from F10 to O13.", "unstable_mode_per_cm": "52i", "that_mode_mostly_changes": ["Si6–F10"], "free_energy_at_25_C_kJ_per_mol": {"ωB97M-V": -44.3, "PBE0-D3(BJ)": -40.3, "r²SCAN-D4": -49.7, "LC-ωPBE-D3(BJ)": -36.1, "ωB97M-V in C-PCM": -42.3}, "energy_without_thermal_terms_by_ωB97M-V_kJ_per_mol": -134.5, "centre": "Si6", "centre's_charge": 2.05, "centre's_neighbours": [{"atoms": "Si6–O5", "group": "O(P), which leaves", "length_ang": 1.701, "bond_order": 0.6, "charge": -0.98, "hydrogen_bonds_accepted": 0}, {"atoms": "Si6–F7", "group": "F", "length_ang": 1.688, "bond_order": 0.52, "charge": -0.61, "hydrogen_bonds_accepted": 1, "angle_from_the_leaving_atom": 87}, {"atoms": "Si6–F8", "group": "F", "length_ang": 1.671, "bond_order": 0.55, "charge": -0.63, "hydrogen_bonds_accepted": 0, "angle_from_the_leaving_atom": 90}, {"atoms": "Si6–F9", "group": "F", "length_ang": 1.642, "bond_order": 0.59, "charge": -0.6, "hydrogen_bonds_accepted": 0, "angle_from_the_leaving_atom": 144}, {"atoms": "Si6–F10", "group": "FH", "length_ang": 2.993, "bond_order": 0.04, "charge": -0.55, "hydrogen_bonds_accepted": 0, "angle_from_the_leaving_atom": 75}, {"atoms": "Si6–F11", "group": "F", "length_ang": 1.624, "bond_order": 0.59, "charge": -0.6, "hydrogen_bonds_accepted": 0, "angle_from_the_leaving_atom": 108}], "other_changing_bonds": [{"atoms": "F10–H19", "length_ang": 0.984, "bond_order": 0.6}, {"atoms": "O13–H19", "length_ang": 1.493, "bond_order": 0.21}]}, {"point": "intermediate 5", "what": "an adduct", "molecules": "SiH₂PO₄F₅²⁻ + H₃O⁺ + 2 H₂O", "free_energy_at_25_C_kJ_per_mol": {"ωB97M-V": -98.2, "PBE0-D3(BJ)": -89.2, "r²SCAN-D4": -106.8, "LC-ωPBE-D3(BJ)": -89.7, "ωB97M-V in C-PCM": -97.4}, "energy_without_thermal_terms_by_ωB97M-V_kJ_per_mol": -197.3, "centre": "Si6", "centre's_charge": 1.99, "centre's_neighbours": [{"atoms": "Si6–O5", "group": "O(P), which leaves", "length_ang": 1.802, "bond_order": 0.47, "charge": -0.98, "hydrogen_bonds_accepted": 0}, {"atoms": "Si6–F7", "group": "F", "length_ang": 1.716, "bond_order": 0.49, "charge": -0.63, "hydrogen_bonds_accepted": 1, "angle_from_the_leaving_atom": 89}, {"atoms": "Si6–F8", "group": "F", "length_ang": 1.675, "bond_order": 0.54, "charge": -0.64, "hydrogen_bonds_accepted": 0, "angle_from_the_leaving_atom": 179}, {"atoms": "Si6–F9", "group": "F", "length_ang": 1.708, "bond_order": 0.49, "charge": -0.61, "hydrogen_bonds_accepted": 1, "angle_from_the_leaving_atom": 88}, {"atoms": "Si6–F10", "group": "F", "length_ang": 1.717, "bond_order": 0.49, "charge": -0.63, "hydrogen_bonds_accepted": 1, "angle_from_the_leaving_atom": 89}, {"atoms": "Si6–F11", "group": "F", "length_ang": 1.709, "bond_order": 0.49, "charge": -0.62, "hydrogen_bonds_accepted": 1, "angle_from_the_leaving_atom": 88}]}, {"point": "saddle 6", "what": "Between the two ends of its descents, Si6–O5 breaks.", "unstable_mode_per_cm": "53i", "that_mode_mostly_changes": ["O5–Si6"], "free_energy_at_25_C_kJ_per_mol": {"ωB97M-V": -70.0, "PBE0-D3(BJ)": -66.4, "r²SCAN-D4": -79.2, "LC-ωPBE-D3(BJ)": -60.2, "ωB97M-V in C-PCM": -73.1}, "energy_without_thermal_terms_by_ωB97M-V_kJ_per_mol": -156.3, "centre": "Si6", "centre's_charge": 2.09, "centre's_neighbours": [{"atoms": "Si6–O5", "group": "O(P), which leaves", "length_ang": 3.189, "bond_order": 0.04, "charge": -1.04, "hydrogen_bonds_accepted": 1}, {"atoms": "Si6–F7", "group": "F", "length_ang": 1.618, "bond_order": 0.6, "charge": -0.6, "hydrogen_bonds_accepted": 0, "angle_from_the_leaving_atom": 173}, {"atoms": "Si6–F8", "group": "F", "length_ang": 1.649, "bond_order": 0.57, "charge": -0.58, "hydrogen_bonds_accepted": 1, "angle_from_the_leaving_atom": 70}, {"atoms": "Si6–F9", "group": "F", "length_ang": 1.662, "bond_order": 0.56, "charge": -0.63, "hydrogen_bonds_accepted": 0, "angle_from_the_leaving_atom": 91}, {"atoms": "Si6–F10", "group": "F", "length_ang": 1.698, "bond_order": 0.51, "charge": -0.6, "hydrogen_bonds_accepted": 1, "angle_from_the_leaving_atom": 79}, {"atoms": "Si6–F11", "group": "F", "length_ang": 1.638, "bond_order": 0.59, "charge": -0.6, "hydrogen_bonds_accepted": 0, "angle_from_the_leaving_atom": 71}], "other_imaginary_modes_counted_as_real_per_cm": ["19i"]}, {"point": "the products' complex", "molecules": "SiH₂OF₅⁻ + H₃PO₄ + 2 H₂O", "free_energy_at_25_C_kJ_per_mol": {"ωB97M-V": -97.0, "PBE0-D3(BJ)": -89.8, "r²SCAN-D4": -104.6, "LC-ωPBE-D3(BJ)": -89.9, "ωB97M-V in C-PCM": -99.6}, "energy_without_thermal_terms_by_ωB97M-V_kJ_per_mol": -185.9, "centre": "Si6", "centre's_charge": 2.02, "centre's_neighbours": [{"atoms": "Si6–O5", "group": "OH(P), which leaves", "length_ang": 5.017, "bond_order": 0, "charge": -0.89, "hydrogen_bonds_accepted": 0}, {"atoms": "Si6–F7", "group": "F", "length_ang": 1.67, "bond_order": 0.54, "charge": -0.64, "hydrogen_bonds_accepted": 0}, {"atoms": "Si6–F8", "group": "F", "length_ang": 1.68, "bond_order": 0.53, "charge": -0.64, "hydrogen_bonds_accepted": 0}, {"atoms": "Si6–F9", "group": "F", "length_ang": 1.725, "bond_order": 0.47, "charge": -0.6, "hydrogen_bonds_accepted": 1}, {"atoms": "Si6–F10", "group": "F", "length_ang": 1.677, "bond_order": 0.53, "charge": -0.65, "hydrogen_bonds_accepted": 0}, {"atoms": "Si6–F11", "group": "F", "length_ang": 1.701, "bond_order": 0.49, "charge": -0.61, "hydrogen_bonds_accepted": 1}, {"atoms": "Si6–O14", "group": "OH₂", "length_ang": 1.909, "bond_order": 0.39, "charge": -0.7, "hydrogen_bonds_accepted": 0}]}], "barrier": {"at_25_C_kJ_per_mol": {"ωB97M-V": 30.7, "PBE0-D3(BJ)": 31.4, "r²SCAN-D4": 35.8, "LC-ωPBE-D3(BJ)": 35.9, "ωB97M-V in C-PCM": 34.7}, "range_over_the_methods_kJ_per_mol": 5.2, "that_range_as_percent_of_ωB97M-V's_barrier": 17, "by_ωB97M-V_it_runs": "from intermediate 3 to saddle 5", "its_parts_by_ωB97M-V_kJ_per_mol": {"energy_in_a_vacuum": 112.2, "the_continuum": -81.1, "zero_point_energy": 1.3, "thermal_enthalpy": 1.3, "minus_T_times_entropy": -3.0}, "the_same_rise_by_the_structures'_B3LYP-D4_kJ_per_mol": 23.7}, "rates": [{"celsius": 25, "barrier_by_ωB97M-V_kJ_per_mol": 30.7, "log10_of_the_rate_per_second_with_1_mol_per_L_of_etchant": {"ωB97M-V": 7.4, "PBE0-D3(BJ)": 7.3, "r²SCAN-D4": 6.5, "LC-ωPBE-D3(BJ)": 6.5, "ωB97M-V in C-PCM": 6.7}}, {"celsius": 80, "barrier_by_ωB97M-V_kJ_per_mol": 30.3, "log10_of_the_rate_per_second_with_1_mol_per_L_of_etchant": {"ωB97M-V": 8.4, "PBE0-D3(BJ)": 8.3, "r²SCAN-D4": 7.6, "LC-ωPBE-D3(BJ)": 7.6, "ωB97M-V in C-PCM": 7.8}}], "another_path": {"mechanism": "associative: the centre takes a new group, and the bond breaks afterwards", "points": ["the reactants' complex", {"point": "saddle 7", "what": "Between the two ends of its descents, Si6–F11 forms, H16 moves from F11 to F10 and H17 moves from O13 to O1.", "unstable_mode_per_cm": "175i", "that_mode_mostly_changes": ["Si6–F11"], "free_energy_at_25_C_kJ_per_mol": {"ωB97M-V": 0.7, "PBE0-D3(BJ)": -6.2, "r²SCAN-D4": -16.9, "LC-ωPBE-D3(BJ)": 5.0, "ωB97M-V in C-PCM": 4.3}, "energy_without_thermal_terms_by_ωB97M-V_kJ_per_mol": -85.5, "centre": "Si6", "centre's_charge": 2.1, "centre's_neighbours": [{"atoms": "Si6–O5", "group": "O(P), which leaves", "length_ang": 1.604, "bond_order": 0.74, "charge": -0.99, "hydrogen_bonds_accepted": 0}, {"atoms": "Si6–F7", "group": "F", "length_ang": 1.613, "bond_order": 0.62, "charge": -0.59, "hydrogen_bonds_accepted": 0, "angle_from_the_leaving_atom": 104}, {"atoms": "Si6–F8", "group": "F", "length_ang": 1.59, "bond_order": 0.65, "charge": -0.57, "hydrogen_bonds_accepted": 0, "angle_from_the_leaving_atom": 119}, {"atoms": "Si6–F9", "group": "F", "length_ang": 1.588, "bond_order": 0.66, "charge": -0.57, "hydrogen_bonds_accepted": 0, "angle_from_the_leaving_atom": 115}, {"atoms": "Si6–F11", "group": "F", "length_ang": 2.333, "bond_order": 0.17, "charge": -0.59, "hydrogen_bonds_accepted": 2, "angle_from_the_leaving_atom": 81}], "other_changing_bonds": [{"atoms": "O1–H17", "length_ang": 1.413, "bond_order": 0.25}, {"atoms": "F10–H16", "length_ang": 1.063, "bond_order": 0.49}, {"atoms": "F11–H16", "length_ang": 1.241, "bond_order": 0.32}, {"atoms": "O13–H17", "length_ang": 1.065, "bond_order": 0.58}]}, "intermediate 4", "saddle 5", "intermediate 5", "saddle 6", "the products' complex"], "barrier_at_25_C_kJ_per_mol": {"ωB97M-V": 30.7, "PBE0-D3(BJ)": 31.4, "r²SCAN-D4": 35.8, "LC-ωPBE-D3(BJ)": 35.9, "ωB97M-V in C-PCM": 34.7}}, "net_reaction": {"about": "That bond's reaction with the neutral reagent, between separate molecules in the continuum with no explicit water, each at 1 mol/L but for water, which is pure. Against eight measured equilibria, ωB97M-V's net reactions are 28 kJ/mol (109%) too favourable for the four in which HF replaces a borate's OH, and 6 (47%) off on average for the rest. Against the NBS tables (Wagman et al., J. Phys. Chem. Ref. Data 11, Suppl. 2, 1982), ωB97M-V in SMD hydrates a lone HF 14 kJ/mol (43%) too weakly, and a water 4 kJ/mol (16%) too strongly, which by itself makes the side with HF too high.", "smiles": "F + O=P(O)(O)O[Si](F)(F)F >> F[Si](F)(F)F + O=P(O)(O)O", "free_energy_at_25_C_kJ_per_mol": {"ωB97M-V": -36.2, "PBE0-D3(BJ)": -34.7, "r²SCAN-D4": -39.6, "LC-ωPBE-D3(BJ)": -32.5, "CCSD(T)": -36.9, "ωB97M-V in C-PCM": -34.5}, "energy_without_thermal_terms_by_ωB97M-V_kJ_per_mol": -29.7}, "other_saddles_or_held_points": {"about": "These are the structures' own B3LYP-D4 energies, with no thermal terms, above the reactants' complex. None is on the paths above.", "list": [{"between": ["the products' complex", "an adduct"], "is_a_saddle": true, "energy_kJ_per_mol": -38.8, "changing_bonds_ang": ["O–Si 3.12"]}, {"between": ["intermediate 3", "an adduct"], "is_a_saddle": true, "energy_kJ_per_mol": -25.5, "changing_bonds_ang": ["O–H 1.15", "O–H 1.28"]}, {"between": ["the products' complex", "an adduct"], "is_a_saddle": true, "energy_kJ_per_mol": -18.1, "changing_bonds_ang": ["O–H 1.20", "O–Si 2.35", "O–H 1.21"]}, {"between": ["the products' complex", "intermediate 3"], "is_a_saddle": true, "energy_kJ_per_mol": -17.6, "changing_bonds_ang": ["O–Si 2.26", "O–H 1.14", "F–H 1.09", "O–H 1.27", "O–H 1.29"]}]}, "starts_in_the_search": 8298, "series": ["SiF₃ bound to a glass's dopant through O, in which what changes is the group that leaves", "SiF₃–OPO(OH)₂ with each etchant"], "structures_ang": {"the separate cluster": ["O -1.404 -1.510 0.203", "P -0.027 -1.081 0.462", "O 0.473 -1.067 1.950", "O 1.030 -1.966 -0.276", "O 0.243 0.414 -0.043", "Si -0.396 1.572 -0.949", "F -1.647 2.230 -0.248", "F 0.688 2.693 -1.175", "F -0.856 1.026 -2.356", "H -0.075 -0.574 2.588", "H 1.971 -1.737 -0.157"], "the reactants' complex": ["O 0.670 1.906 -2.686", "P 0.095 1.356 -1.438", "O -0.043 2.483 -0.348", "O -1.182 0.540 -1.554", "O 1.151 0.311 -0.764", "Si 2.566 0.158 -0.061", "F 2.843 -1.352 0.313", "F 2.738 1.057 1.228", "F 3.738 0.587 -1.043", "F -2.731 0.163 0.228", "F 0.592 -0.712 2.121", "O -0.922 1.583 1.917", "O -1.115 -1.970 1.011", "O -0.613 -2.226 -1.625", "H -0.384 2.169 0.563", "H -2.059 0.349 -0.547", "H -0.843 -2.175 0.074", "H -1.737 1.153 1.597", "H -0.321 0.831 2.107", "H -0.128 -1.285 1.629", "H -1.842 -1.324 0.898", "H 0.322 -2.334 -1.858", "H -0.795 -1.270 -1.760"], "saddle 1": ["O 3.109 -0.990 0.090", "P 1.779 -0.440 -0.320", "O 0.832 -1.427 -0.963", "O 2.003 0.828 -1.221", "O 1.051 0.159 0.982", "Si -0.082 -0.080 2.096", "F -1.213 -1.164 1.815", "F -0.501 1.206 2.934", "F 0.726 -0.870 3.251", "F 4.208 -0.762 2.257", "F -0.876 -0.931 -2.541", "O -1.443 1.074 0.570", "O -3.012 -0.537 -0.867", "O -0.305 1.814 -1.878", "H -0.113 -1.138 -1.849", "H 1.137 1.274 -1.523", "H -3.241 -1.366 -0.419", "H -2.087 0.464 0.105", "H -1.989 1.743 1.012", "H 3.741 -0.841 1.381", "H -2.335 -0.786 -1.532", "H -0.733 1.715 -0.996", "H -0.654 1.055 -2.382"], "intermediate 1": ["O -0.329 0.012 2.425", "P 0.747 -0.349 1.426", "O 2.054 0.412 1.859", "O 1.019 -1.827 1.267", "O 0.378 0.202 -0.007", "Si -0.263 1.374 -0.965", "F -0.777 2.759 -0.304", "F 1.223 2.060 -1.324", "F -0.488 0.976 -2.516", "F -2.468 0.867 1.879", "F -0.393 -3.199 -0.083", "O 3.573 1.045 -0.155", "O -1.974 0.743 -0.687", "O -2.298 -1.711 -1.321", "H 2.712 0.590 1.107", "H 0.218 -2.600 0.508", "H 2.867 1.405 -0.726", "H -1.519 0.482 2.145", "H 3.933 0.288 -0.642", "H -2.298 0.829 0.251", "H -2.118 -0.240 -0.960", "H -2.203 -1.855 -2.276", "H -1.597 -2.262 -0.901"], "saddle 2": ["O -1.366 1.887 0.459", "P -0.072 1.262 0.834", "O 0.397 1.683 2.261", "O 1.118 1.592 -0.123", "O -0.204 -0.305 0.868", "Si 0.337 -1.718 0.187", "F 1.827 -1.601 0.975", "F 1.079 -1.727 -1.255", "F 0.066 -3.151 0.896", "F -1.205 0.942 -3.471", "F 0.767 1.689 -2.568", "O -1.270 -1.849 -0.611", "O 2.326 0.166 3.074", "O -2.473 0.133 -1.316", "H 1.163 1.122 2.643", "H 0.934 1.622 -1.136", "H 2.251 -0.560 2.422", "H -2.211 0.834 -0.662", "H -1.422 -2.591 -1.217", "H -0.272 1.295 -3.052", "H 2.152 -0.245 3.936", "H -1.851 -0.909 -0.969", "H -2.071 0.428 -2.175"], "intermediate 2": ["O 2.694 -2.177 0.479", "P 1.948 -1.054 -0.121", "O 0.891 -1.595 -1.155", "O 2.928 -0.068 -0.852", "O 1.150 -0.131 0.865", "Si -0.065 -0.186 2.021", "F 0.448 -1.675 2.619", "F 0.269 0.510 3.456", "F -0.630 1.325 1.461", "F 2.138 2.286 -1.404", "F -0.940 -0.072 -2.077", "O -1.576 -0.820 1.654", "O -0.179 2.175 -1.046", "O -2.771 -0.342 -0.571", "H 0.204 -0.955 -1.523", "H 2.596 0.859 -1.078", "H -0.486 1.354 -1.527", "H -1.680 -1.759 1.880", "H -2.345 -0.532 0.340", "H 1.011 2.255 -1.226", "H -0.327 1.964 -0.094", "H -3.315 -1.115 -0.809", "H -1.961 -0.245 -1.291"], "saddle 3": ["O 0.746 -1.515 2.283", "P 1.443 -0.708 1.220", "O 2.868 -0.365 1.834", "O 1.650 -1.449 -0.114", "O 0.670 0.603 0.941", "Si 0.730 1.873 -0.257", "F 0.920 3.132 0.764", "F 2.329 1.496 -0.528", "F 0.729 2.717 -1.697", "F -1.628 -1.585 2.311", "F 0.654 -0.240 -1.866", "O -1.582 -1.592 -1.878", "O -0.967 1.716 -0.350", "O -2.376 -0.317 0.157", "H 3.445 0.139 1.232", "H 1.201 -0.913 -1.003", "H -0.739 -1.076 -2.000", "H -0.576 -1.564 2.312", "H -2.122 -1.414 -2.663", "H -1.793 0.533 0.035", "H -1.379 2.230 -1.060", "H -2.096 -0.793 0.989", "H -2.127 -0.909 -0.661"], "intermediate 3": ["O -0.053 -0.997 2.348", "P 0.726 -0.706 1.114", "O 2.203 -0.362 1.524", "O 0.766 -2.006 0.196", "O 0.170 0.443 0.255", "Si 0.004 0.938 -1.443", "F -0.900 2.247 -0.929", "F 1.440 1.825 -1.420", "F -0.310 1.298 -3.052", "F -3.298 0.190 0.386", "F 0.845 -0.465 -1.938", "O -2.642 -0.798 2.423", "O -1.573 -0.116 -1.470", "O 3.653 0.671 -0.364", "H 2.800 0.027 0.796", "H 0.887 -1.765 -0.750", "H -3.013 -1.693 2.496", "H -3.001 -0.280 1.331", "H -1.637 -0.905 2.406", "H -2.246 0.024 -0.734", "H -2.055 -0.084 -2.314", "H 4.275 1.335 -0.026", "H 2.959 1.180 -0.835"], "saddle 4": ["O -1.096 -0.523 -2.589", "P -0.354 -0.626 -1.315", "O 0.506 -1.951 -1.307", "O -1.267 -0.651 -0.026", "O 0.670 0.502 -0.999", "Si 0.724 2.200 -0.794", "F -0.926 2.282 -1.029", "F 0.605 3.511 0.197", "F 2.286 1.978 -0.211", "F 1.160 2.799 -2.240", "F 2.065 -2.217 0.769", "O -3.449 -2.045 -0.081", "O -0.034 1.068 1.742", "O 2.365 -0.057 1.699", "H 1.095 -2.074 -0.510", "H -2.111 -1.215 -0.076", "H -3.316 -2.930 -0.458", "H -4.107 -1.626 -0.660", "H 2.690 0.536 0.993", "H -0.485 1.528 2.466", "H -0.683 0.444 1.358", "H 1.454 0.310 1.883", "H 2.209 -1.240 1.190"], "intermediate 4": ["O -0.526 -1.535 -2.171", "P -0.819 -0.499 -1.052", "O -0.280 0.872 -1.562", "O -2.283 -0.518 -0.749", "O -0.004 -0.869 0.233", "Si 1.441 -0.638 1.045", "F 2.224 -1.958 1.578", "F 0.598 -0.551 2.507", "F 2.026 0.856 1.318", "F -3.412 0.222 1.253", "F 2.343 -0.691 -0.388", "O -1.267 1.570 2.389", "O 1.933 -1.955 -2.753", "O -0.496 2.787 0.095", "H -0.361 1.670 -0.902", "H -2.931 -0.089 0.419", "H 0.450 -1.711 -2.436", "H -2.082 1.116 2.092", "H -0.636 0.845 2.558", "H 2.319 -1.611 -1.922", "H 2.143 -2.902 -2.764", "H -0.745 2.374 0.968", "H 0.363 3.213 0.246"], "saddle 5": ["O -3.260 -0.920 -0.540", "P -2.032 -0.149 -0.268", "O -2.069 0.497 1.168", "O -1.867 1.022 -1.318", "O -0.689 -0.957 -0.272", "Si 0.032 -2.175 -1.214", "F 1.155 -2.343 0.036", "F -0.915 -1.738 -2.519", "F 1.252 -2.502 -2.264", "F 1.661 0.272 -1.773", "F -0.730 -3.576 -0.910", "O 1.886 -0.570 2.013", "O 0.475 2.200 -0.769", "O 0.254 1.536 1.806", "H -1.206 0.922 1.475", "H -1.039 1.565 -1.199", "H 0.881 0.772 1.953", "H 1.797 -1.050 2.850", "H 1.226 1.063 -1.379", "H 0.767 3.097 -0.994", "H 0.479 2.114 0.224", "H 1.599 -1.205 1.325", "H 0.344 2.128 2.569"], "intermediate 5": ["O -0.192 1.676 -2.009", "P 0.212 0.251 -1.877", "O -0.707 -0.663 -2.797", "O 1.707 0.062 -2.385", "O 0.134 -0.297 -0.453", "Si 0.489 -1.894 0.300", "F -0.349 -2.664 -0.985", "F 0.811 -3.368 1.027", "F 1.315 -1.056 1.538", "F 1.938 -1.981 -0.616", "F -0.974 -1.735 1.170", "O -0.772 2.456 0.434", "O 1.349 1.669 1.626", "O -2.406 0.594 1.073", "H -0.750 -1.579 -2.437", "H 2.119 -0.719 -1.949", "H -1.888 -0.242 1.114", "H -0.576 2.268 -0.542", "H 0.088 2.192 0.942", "H 1.398 1.906 2.565", "H 1.335 0.684 1.600", "H -1.468 1.745 0.714", "H -2.813 0.694 1.947"], "saddle 6": ["O -2.702 0.237 0.621", "P -1.400 0.441 -0.209", "O -0.659 1.646 0.515", "O -1.964 0.971 -1.572", "O -0.507 -0.743 -0.345", "Si 2.592 0.004 -0.427", "F 4.106 0.572 -0.480", "F 1.983 -0.061 -1.958", "F 3.003 -1.601 -0.563", "F 1.890 1.544 -0.295", "F 2.143 -0.262 1.125", "O -0.069 1.310 -3.310", "O -0.052 -2.146 1.946", "O -2.327 -0.970 2.851", "H 0.296 1.717 0.274", "H -1.254 1.104 -2.291", "H -2.574 -0.220 1.536", "H 0.780 -1.790 2.294", "H -0.219 0.825 -4.137", "H -1.460 -1.421 2.668", "H -0.160 -1.683 1.078", "H 0.701 0.874 -2.895", "H -2.149 -0.348 3.574"], "the products' complex": ["O -0.080 0.189 1.226", "P -1.097 0.967 0.456", "O -2.014 0.034 -0.422", "O -2.142 1.746 1.310", "O -0.452 2.052 -0.474", "Si 0.580 -2.808 -1.171", "F -0.014 -3.601 -2.515", "F 0.468 -4.158 -0.178", "F -1.009 -2.345 -0.685", "F 2.177 -3.167 -1.538", "F 0.701 -1.325 -1.994", "O 1.645 1.179 -1.697", "O -1.334 3.777 2.683", "O 1.231 -1.856 0.350", "H -1.649 -0.883 -0.565", "H -1.794 2.542 1.845", "H 0.705 -1.054 0.685", "H 1.395 -2.428 1.118", "H 1.419 0.228 -1.800", "H -0.648 3.528 3.324", "H 0.399 1.745 -0.953", "H 2.425 1.194 -1.119", "H -0.912 4.443 2.115"], "saddle 7": ["O -0.188 -1.152 -2.125", "P 0.162 0.315 -2.210", "O 1.596 0.607 -1.593", "O 0.077 0.967 -3.542", "O -0.838 1.039 -1.156", "Si -1.129 2.432 -0.415", "F -1.428 3.469 -1.614", "F 0.074 3.192 0.292", "F -2.516 2.495 0.356", "F -2.096 -0.728 1.480", "F -0.705 1.110 1.460", "O 1.712 0.128 1.013", "O -0.805 -2.372 -0.060", "O 1.439 -2.568 1.161", "H 1.702 0.380 -0.620", "H -1.466 0.129 1.485", "H -0.552 -1.830 -0.941", "H 2.398 0.623 1.486", "H 1.642 -1.600 1.217", "H 0.845 0.525 1.283", "H -1.361 -1.769 0.512", "H 0.075 -2.517 0.453", "H 1.360 -2.873 2.078"]}, "run_times": ["search by a learned potential (OrbMol-v2) plus a model of solvation, 4 runs (11 to 23 atoms): 78 to 1,056 s each on 16 vCPUs (AMD EPYC, Intel Xeon).", "convergence of saddles, with the descents to their ends, by B3LYP-D4 in C-PCM water, in PySCF, 19 runs (23 atoms): 49 to 1,074 s each on 8 vCPUs (AMD EPYC, Intel Xeon).", "relaxation of the lowest candidates by B3LYP-D4 in C-PCM water, in PySCF, 10 runs (23 atoms): 170 to 620 s each on 8 vCPUs (AMD EPYC, Intel Xeon).", "vibrations by B3LYP-D4 in C-PCM water, in PySCF, 16 runs (11 to 23 atoms): 85 to 1,019 s each on 16 vCPUs (AMD EPYC, Intel Xeon).", "def2-TZVPD single points in PySCF, in four functionals in SMD water, and in ωB97M-V also in C-PCM and a vacuum, 20 runs (23 atoms): 396 to 736 s each on 8 vCPUs (AMD EPYC, Intel Xeon).", "relaxation of the lowest candidates by B3LYP-D4 in C-PCM water, in PySCF, 8 runs (2 to 12 atoms): 12 to 437 s each on 4 vCPUs (AMD EPYC, Intel Xeon).", "vibrations by B3LYP-D4 in C-PCM water, in PySCF, 6 runs (2 to 12 atoms): 7 to 189 s each on 4 vCPUs (AMD EPYC, Intel Xeon).", "def2-TZVPD single points in PySCF, in four functionals in SMD water, and in ωB97M-V also in C-PCM and a vacuum, 6 runs (2 to 12 atoms): 11 to 198 s each on 4 vCPUs (AMD EPYC, Intel Xeon).", "search by a learned potential (OrbMol-v2) plus a model of solvation, 3 runs (2 to 8 atoms): 11 to 161 s each on 4 vCPUs (AMD EPYC, Intel Xeon)."]}